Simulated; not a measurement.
{"title": "On HfF₄(100), one Hf atom takes 1 CH₃ in exchange for the surface's halide", "sort": "ligand exchange", "process": "A model of a step in thermal atomic layer etching. Materials and reagents are varied systematically, so this pair needn't be a known or workable etch.", "surface": "HfF₄(100). The reacting atom is one of the top Hf atoms, chosen for its low coordination. It starts with 6 F as neighbours, of which 1 F is terminal.", "notation": "Each energy is that of its equation's right side less the left, so it's negative where energy is released. What isn't in square brackets is a gas.", "series": [{"series": "On fluorides and fluorinated surfaces, a metal atom takes 1 CH₃ in exchange for the surface's halide", "what_changes": "the surface", "here": "HfF₄(100)"}, {"series": "On surfaces of HfF₄, a metal atom takes 1 CH₃ in exchange for the surface's halide", "what_changes": "the face or the site", "here": "HfF₄(100)"}, {"series": "On HfF₄(100), one Hf atom takes 1 of an anionic ligand in exchange for the surface's halide", "what_changes": "the ligand", "here": "CH₃"}, {"series": "On HfF₄(100), one Hf atom takes one CH₃ after another", "what_changes": "their number", "here": 1}], "method": {"slab": "The slab was cut from the crystal, at r²SCAN+rVV10's lattice, as a stoichiometric and nonpolar one whose ending the learned potential PET-MAD chose. Both its sides were relaxed in r²SCAN+rVV10 before its lowest atoms were held. For this record DFT relaxed all but the 54 held atoms of the slab's 160 (Hf₃₂F₁₂₈), in a periodic cell of 12.51 by 12.51 Å at 104° (1.52 nm²) that is 32.5 Å high.", "dft": "Plane-wave PAW DFT in our DFT code, with a cutoff of 570 eV (around which the plane waves fade out), the Γ point alone, Gaussian smearing of 0.02 eV and a dipole correction. Each gas is one molecule in a box, at the same cutoff. Structures were converged on r²SCAN+rVV10's own forces, to 0.03 eV/Å unless a doubt says otherwise, by our optimiser, in which a learned potential only chooses the next point. Each energy is then a single point with a search for lower electronic states, magnetic ones included. The values in HSE06-D3(BJ), rev-vdW-DF2, RPBE and ωB97M-V are such single points on r²SCAN+rVV10's structures, and not those methods' own minima or saddles. RPBE has no dispersion term, so can put a state that dispersion binds, as it does a large adsorbed molecule, far too high.", "search": "Each changed surface was searched with the potential PET-MAD-S 1.6, learned from r²SCAN without spin, with D3(BJ) added, in 144 to 480 relaxations from random starts, short hot dynamics, ligands placed anew and hops of anions. Only forms in which every ligand is whole and bonded to the reacting atom, and no other metal atom has moved by over 1.6 Å, were counted. Those counts include a deeper search, from new starts and with more moves of anions, for the surface without its Hf atom and 4 F. The vacancy was also searched without the limit on moves, which gained 0.1 eV at most. Molecules' shapes and spins were searched with the learned potential OrbMol-v2. DFT relaxed the lowest one or few of each, and its own lowest is given. A lower form may exist.", "crystal": "The bulk crystal is HfF₄ in the space group C2/c, relaxed in r²SCAN+rVV10, with a 3×3×4 mesh of k-points."}, "known_errors": ["This sort missed our check against the temperatures at which chlorosilanes and TiCl₄ begin to etch fluoride powders, which tests only an order. Over 17 cases, the energy of an atom's whole removal from one flat face in r²SCAN+rVV10 put 28 of 38 like pairs (74%) in the measured order, where the mark was 75% and chance gives 50%. Those cases rest on seven slabs, and no other ligand or sort of surface was tested.", "A search with twice the effort and another seed led DFT to a form of one of the changed surfaces over 0.1 eV lower in 11 of 46 repeated cases (by up to 1.33 eV). Those repeats were made without any deeper search. On halides, slabs with 1.5 to 2.1 times the atoms changed 12 cases' energies by 0.076 eV on average (2.1% of their mean size), and by at most 0.22. VASP, on the same structures and where it found the same total moments, changed 26 cases' energies by 0.035 eV on average (1.3% of their mean size), and by at most 0.18. A finer k-mesh changed 24 cases' energies by 0.007 eV on average (0.2% of their mean size), and by at most 0.08.", "With two or more ligands on the atom, one search alone can miss a far lower form. ", "Molecules and crystals passed our check of the changes between like cases, against measured or tabulated enthalpies, which include the vibrations that these energies lack. r²SCAN+rVV10's mean errors, with their shares of the enthalpies' mean size, were 0.17 eV (5%) for 19 sublimations of halides, 0.10 eV (9%) for 13 gaseous dimers and adducts, 0.31 eV (33%) for 9 gas reactions that each exchange two to four F for Cl (half of it from InF₃ alone) and 0.33 eV (35%) for 4 reactions that form gaseous acetylacetonates. In the first two groups its values mostly lie above the enthalpies. On r²SCAN+rVV10's structures the four shares were 4, 8, 50 and 52% in HSE06-D3(BJ); 11, 10, 39 and 46% in rev-vdW-DF2; 43, 42, 41 and 53% in RPBE; 4, 5, 35 and 24% in ωB97M-V.", "Energies are electronic ones, extrapolated to no smearing, with no zero-point, thermal or entropy terms and no spin–orbit coupling. They hold for this slab and coverage, and the slab's size wasn't varied for this case.", "These are differences between minima. No barrier was calculated, nor any decomposition of the ligands, and each gas is the one written molecule, though some would condense or form larger ones."], "values": [{"quantity": "energy to take up the last ligand from its acid", "definition": "[the starting surface] + CH₄ → [the surface with 1 CH₃ on its Hf atom and 1 F fewer] + HF", "eV": {"r²SCAN+rVV10": 2.35, "HSE06-D3(BJ)": 2.19, "rev-vdW-DF2": 2.3, "RPBE": 2.38, "ωB97M-V": 2.26}, "agreement": "The 4 methods with dispersion agree on the sign, and span 0.16 eV, or 7% of r²SCAN+rVV10's value. RPBE, without dispersion, has the same sign as r²SCAN+rVV10."}, {"quantity": "energy for the atom to leave with its ligands", "definition": "[the surface with 1 CH₃ on its Hf atom and 1 F fewer] → [the surface without its Hf atom and 4 F] + HfF₃(CH₃)", "eV": {"r²SCAN+rVV10": 3.57, "HSE06-D3(BJ)": 3.19, "rev-vdW-DF2": 2.59, "RPBE": 0.62, "ωB97M-V": 3.63}, "agreement": "The 4 methods with dispersion agree on the sign, and span 1.04 eV, or 29% of r²SCAN+rVV10's value. RPBE, without dispersion, has the same sign as r²SCAN+rVV10."}, {"quantity": "energy for the atom to leave as its plain halide", "definition": "[the starting surface] → [the surface without its Hf atom and 4 F] + HfF₄", "eV": {"r²SCAN+rVV10": 3.65, "HSE06-D3(BJ)": 3.23, "rev-vdW-DF2": 2.69, "RPBE": 0.81, "ωB97M-V": 3.69}, "agreement": "The 4 methods with dispersion agree on the sign, and span 1.00 eV, or 27% of r²SCAN+rVV10's value. RPBE, without dispersion, has the same sign as r²SCAN+rVV10."}, {"quantity": "energy of the whole removal from this site", "definition": "[the starting surface] + CH₄ → [the surface without its Hf atom and 4 F] + HfF₃(CH₃) + HF", "eV": {"r²SCAN+rVV10": 5.93, "HSE06-D3(BJ)": 5.38, "rev-vdW-DF2": 4.9, "RPBE": 3.0, "ωB97M-V": 5.89}, "agreement": "The 4 methods with dispersion agree on the sign, and span 1.03 eV, or 17% of r²SCAN+rVV10's value. RPBE, without dispersion, has the same sign as r²SCAN+rVV10."}, {"quantity": "energy of the whole removal from the bulk crystal", "definition": "[one Hf atom's share of the bulk crystal] + CH₄ → HfF₃(CH₃) + HF", "eV": {"r²SCAN+rVV10": 5.0, "HSE06-D3(BJ)": 4.53, "rev-vdW-DF2": 4.18, "RPBE": 2.68, "ωB97M-V": 4.98}, "agreement": "The 4 methods with dispersion agree on the sign, and span 0.82 eV, or 16% of r²SCAN+rVV10's value. RPBE, without dispersion, has the same sign as r²SCAN+rVV10."}, {"quantity": "energy to take up the last ligand from another reagent", "definition": "[the starting surface] + Al(CH₃)₃ → [the surface with 1 CH₃ on its Hf atom and 1 F fewer] + AlF(CH₃)₂", "eV": {"r²SCAN+rVV10": 0.18, "HSE06-D3(BJ)": 0.15, "rev-vdW-DF2": 0.2, "RPBE": 0.32, "ωB97M-V": 0.14}, "agreement": "The 4 methods with dispersion agree on the sign, and span 0.06 eV, or 33% of r²SCAN+rVV10's value. RPBE, without dispersion, has the same sign as r²SCAN+rVV10."}, {"quantity": "energy of the whole removal from this site by that reagent", "definition": "[the starting surface] + Al(CH₃)₃ → [the surface without its Hf atom and 4 F] + HfF₃(CH₃) + AlF(CH₃)₂", "eV": {"r²SCAN+rVV10": 3.75, "HSE06-D3(BJ)": 3.34, "rev-vdW-DF2": 2.79, "RPBE": 0.94, "ωB97M-V": 3.77}, "agreement": "The 4 methods with dispersion agree on the sign, and span 0.98 eV, or 26% of r²SCAN+rVV10's value. RPBE, without dispersion, has the same sign as r²SCAN+rVV10."}], "states": {"about": "All of these are r²SCAN+rVV10's, unless a key names another method. An atom's number is its place in the cell, and a bonded neighbour is any atom within about 1.3 times the sum of the covalent radii. A slab's gap and edges are those of the whole thin slab at its k-points, surface states and underside included, so they aren't the material's own. Where a molecule has no bound empty level, its LUMO is a state of its box. The dipole is the whole cell's, and is positive where its positive end is on top. Numbers differ from state to state. Positions are those of the reacting atom, its ligands and their bonded neighbours, or of the atoms around a vacancy, with the vacuum along +z.", "each": [{"state": "the starting surface", "formula": "Hf₃₂F₁₂₈", "bonded_neighbours_Å": {"Hf30": "F148 1.87, F128 2.01, F134 2.02, F117 2.02, F139 2.04, F109 2.11"}, "bonds_that_tie_it_to_the_surface_Å": {"Hf30": [2.01, 2.02, 2.02, 2.04, 2.11]}, "bader_charges_e": {"Hf30": 2.91}, "gap_eV": {"r²SCAN+rVV10": 6.05, "HSE06-D3(BJ)": 7.61}, "band_edges_from_the_vacuum_eV": {"r²SCAN+rVV10": {"highest_filled": -10.83, "lowest_empty": -4.78}, "HSE06-D3(BJ)": {"highest_filled": -11.99, "lowest_empty": -4.38}}, "dipole_e_Å": 0.0, "positions_Å": "Hf30 4.20 6.51 17.83; F109 5.38 6.00 16.17; F117 4.10 4.52 18.15; F128 5.95 7.34 18.35; F134 3.69 8.34 17.14; F139 2.76 6.08 16.46; F148 3.32 6.80 19.46"}, {"state": "the surface with 1 CH₃ on its Hf atom and 1 F fewer", "formula": "Hf₃₂CH₃F₁₂₇", "other_starts_relaxed_by_dft_lie_higher_by_eV": [0.38, 0.44], "bonded_neighbours_Å": {"Hf30": "F128 2.01, F134 2.01, F117 2.04, F139 2.04, F109 2.17, C160 2.16"}, "bonds_that_tie_it_to_the_surface_Å": {"Hf30": [2.01, 2.01, 2.04, 2.04, 2.17]}, "ligands'_bonds_to_metal_atoms_Å": ["CH₃: C160–Hf30 2.16"], "rise_from_its_starting_place_Å": 0.02, "bader_charges_e": {"Hf30": 2.78, "C160": -0.58, "sum over the ligands": -0.48}, "gap_eV": {"r²SCAN+rVV10": 3.44, "HSE06-D3(BJ)": 4.54}, "band_edges_from_the_vacuum_eV": {"r²SCAN+rVV10": {"highest_filled": -7.99, "lowest_empty": -4.55}, "HSE06-D3(BJ)": {"highest_filled": -8.68, "lowest_empty": -4.15}}, "dipole_e_Å": 0.18, "positions_Å": "Hf30 4.18 6.53 17.85; F109 5.46 5.89 16.22; F117 4.07 4.51 18.13; F128 5.94 7.37 18.33; F134 3.65 8.35 17.19; F139 2.78 6.10 16.44; C160 3.24 6.74 19.78; H161 3.16 7.79 20.09; H162 2.22 6.33 19.73; H163 3.75 6.19 20.58"}, {"state": "CH₄", "formula": "CH₄", "bonded_neighbours_Å": {"H1": "C2 1.09"}, "bader_charges_e": {"H1": -0.01, "C2": 0.02}}, {"state": "HF", "formula": "HF", "bonded_neighbours_Å": {"H1": "F2 0.92"}, "bader_charges_e": {"H1": 0.72, "F2": -0.72}}, {"state": "the surface without its Hf atom and 4 F", "formula": "Hf₃₁F₁₂₄", "other_starts_relaxed_by_dft_lie_higher_by_eV": [0.05, 0.13, 0.31], "bonded_neighbours_Å": {"F136": "Hf30 1.91", "F115": "Hf24 1.88", "Hf21": "F126 1.88, F138 1.89, F108 2.01, F109 2.11, F125 2.13, F112 2.14", "Hf24": "F115 1.88, F140 1.89, F141 2.03, F116 2.07, F121 2.11, F130 2.13", "Hf29": "F143 1.86, F129 2.03, F123 2.05, F128 2.06, F127 2.06, F137 2.08", "Hf22": "F52 2.02, F50 2.03, F112 2.04, F53 2.04, F45 2.08, F118 2.08, F111 2.09", "F126": "Hf21 1.88", "Hf25": "F139 1.88, F131 1.91, F122 2.13, F141 2.14, F117 2.15, F114 2.16, F108 2.20"}, "gap_eV": {"r²SCAN+rVV10": 5.8, "HSE06-D3(BJ)": 7.39}, "dipole_e_Å": -0.1, "positions_Å": "Hf21 -1.84 -3.47 17.81; Hf22 -2.16 -6.42 15.01; Hf24 2.93 2.53 17.92; Hf25 -0.41 0.39 17.89; Hf29 2.57 10.26 16.90; F115 2.97 4.06 19.01; F126 -1.27 -4.56 19.22; F136 2.88 6.15 16.21"}, {"state": "HfF₃(CH₃)", "formula": "HfCH₃F₃", "bonded_neighbours_Å": {"Hf1": "F2 1.89, F3 1.89, F4 1.89, C5 2.18"}, "bader_charges_e": {"Hf1": 2.62, "F2": -0.7, "F3": -0.7, "F4": -0.7, "C5": -0.54}, "homo_lumo_gap_eV": {"r²SCAN+rVV10": 6.2, "HSE06-D3(BJ)": 7.24}, "positions_Å": "Hf1 7.92 9.07 7.58; F2 6.44 9.15 6.41; F3 8.01 10.57 8.73; F4 9.55 8.76 6.68; C5 7.58 7.34 8.86; H6 6.64 7.43 9.41; H7 7.55 6.42 8.28; H8 8.38 7.23 9.60"}, {"state": "HfF₄", "formula": "HfF₄", "bonded_neighbours_Å": {"Hf1": "F5 1.89, F2 1.89, F4 1.89, F3 1.89"}, "bader_charges_e": {"Hf1": 2.78, "F5": -0.69}}, {"state": "Al(CH₃)₃", "formula": "AlC₃H₉", "bonded_neighbours_Å": {"Al1": "C2 1.95, C10 1.95, C6 1.95"}, "bader_charges_e": {"Al1": 2.35, "C10": -0.75}}, {"state": "AlF(CH₃)₂", "formula": "AlC₂H₆F", "bonded_neighbours_Å": {"Al1": "F2 1.66, C3 1.94, C7 1.94"}, "bader_charges_e": {"Al1": 2.41, "F2": -0.89, "C7": -0.77}}]}, "run_times": ["r²SCAN+rVV10 relaxation in our DFT code, with the learned potential PET-MAD choosing the steps, 12 runs (155 to 163 atoms): 59 to 192 s each on 16 vCPUs (AMD EPYC).", "r²SCAN+rVV10 single point in our DFT code, with a search for lower electronic states, 12 runs (155 to 163 atoms): 144 to 232 s each on 16 vCPUs (AMD EPYC).", "search for low forms with the learned potential PET-MAD and D3(BJ), 3 runs (155 to 163 atoms): 2,060 to 5,680 s each on 16 vCPUs (AMD EPYC, Intel Xeon).", "search for low forms with the learned potential PET-MAD and D3(BJ), 3 runs (155 to 160 atoms): 2,916 to 3,122 s each on 32 vCPUs (AMD EPYC).", "rev-vdW-DF2 single point in our DFT code, with a search for lower electronic states, 4 runs (155 to 163 atoms): 68 to 144 s each on 16 vCPUs (AMD EPYC, Intel Xeon).", "RPBE single point in our DFT code, with a search for lower electronic states, 4 runs (155 to 163 atoms): 55 to 76 s each on 16 vCPUs (AMD EPYC).", "HSE06-D3(BJ) single point in our DFT code, with a search for lower electronic states, 3 runs (155 to 163 atoms): 25 to 29 s each on one H200.", "ωB97M-V single point in our DFT code, with a search for lower electronic states, 3 runs (155 to 163 atoms): 72 to 97 s each on one H200.", "search for a molecule's low forms with the learned potential OrbMol-v2, 6 runs (2 to 13 atoms): 12 to 25 s each on 8 vCPUs (AMD EPYC, Intel Xeon).", "r²SCAN+rVV10 relaxation of a molecule in our DFT code, with the learned potential OrbMol-v2 choosing the steps, 6 runs (2 to 13 atoms): 12 to 35 s each on 16 vCPUs (AMD EPYC).", "r²SCAN+rVV10 single point of a molecule in our DFT code, with a search for lower electronic states, 6 runs (2 to 13 atoms): 32 to 143 s each on 8 vCPUs (AMD EPYC).", "rev-vdW-DF2 single point of a molecule in our DFT code, with a search for lower electronic states, 6 runs (2 to 13 atoms): 18 to 39 s each on 8 vCPUs (AMD EPYC).", "RPBE single point of a molecule in our DFT code, with a search for lower electronic states, 6 runs (2 to 13 atoms): 9 to 23 s each on 8 vCPUs (AMD EPYC).", "HSE06-D3(BJ) single point of a molecule in our DFT code, with a search for lower electronic states, 4 runs (2 to 13 atoms): 19 to 41 s each on 8 vCPUs (AMD EPYC).", "ωB97M-V single point of a molecule in our DFT code, with a search for lower electronic states, 2 runs (2 to 5 atoms): 66 to 72 s each on 8 vCPUs (AMD EPYC).", "HSE06-D3(BJ) single point in our DFT code, with a search for lower electronic states (155 atoms): 26 s on one H100.", "ωB97M-V single point in our DFT code, with a search for lower electronic states (155 atoms): 77 s on one H100.", "HSE06-D3(BJ) single point of a molecule in our DFT code, with a search for lower electronic states, 2 runs (5 to 8 atoms): 11 to 14 s each on one H200.", "ωB97M-V single point of a molecule in our DFT code, with a search for lower electronic states, 3 runs (8 to 13 atoms): 19 to 20 s each on one H200.", "ωB97M-V single point of a molecule in our DFT code, with a search for lower electronic states (5 atoms): 17 s on one H100.", "a run of our DFT code that needed more memory, 2 runs (10 to 13 atoms): 31 to 49 s each on 8 vCPUs (AMD EPYC).", "r²SCAN+rVV10 single point of the bulk crystal in our DFT code, with a search for lower electronic states (30 atoms): 32 s on 16 vCPUs (AMD EPYC).", "rev-vdW-DF2 single point of the bulk crystal in our DFT code, with a search for lower electronic states (30 atoms): 13 s on 16 vCPUs (AMD EPYC).", "RPBE single point of the bulk crystal in our DFT code, with a search for lower electronic states (30 atoms): 12 s on 16 vCPUs (AMD EPYC).", "HSE06-D3(BJ) single point of the bulk crystal in our DFT code, with a search for lower electronic states (30 atoms): 26 s on one H200.", "ωB97M-V single point of the bulk crystal in our DFT code, with a search for lower electronic states (30 atoms): 43 s on one H200."]}